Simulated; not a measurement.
{"formula": "NiCoO3", "space_group": "P-1", "property": "altermagnetism and spin splitting", "method": {"name": "r²SCAN+U (U = 2.4 eV on Ni and 2.3 eV on Co)", "program": "dft", "known_error": "Its classing of a given order agreed with a second analysis for all 137 antiferromagnets in our tests, so it is as sure as the calculated order and structure."}, "notes": ["In the calculated order, spins are opposed in all of the Co–Ni pairs at 2.66 Å and in none of the Co–Co pairs at 2.78 Å. The real crystal's pattern can be another.", "The remaining notes are on the crystal's structure and ground state.", "In our tests on oxides, the gap in r²SCAN with a U missed measured ones by 0.5 eV on average, and was about as often too wide as too narrow.", "r²SCAN+U can choose the wrong magnetic order, or give one to a crystal that really has none."], "caution": "The crystal's structure or ground state is in some doubt; see the notes after the results.", "values": {"is_altermagnet": false, "largest_spin_moment_within_a_sphere_μB": 1.61}, "structure": {"cell": {"a": 4.829, "b": 4.831, "c": 5.248, "alpha": 116.44, "beta": 90.66, "gamma": 119.27}, "sites": [["Ni", "2i", 0.146, 0.289, 0.4348], ["Co", "2i", 0.3372, 0.6858, 0.0261], ["O", "2i", 0.0612, 0.787, 0.2265], ["O", "2i", 0.276, 0.8208, 0.7633], ["O", "2i", 0.45, 0.5082, 0.2339]], "relaxed_in": "r²SCAN+U (U = 2.4 eV on Ni and 2.3 eV on Co)", "starting_structure": "a calculated one from the Materials Project"}, "ground_state": {"method": "r²SCAN+U", "program": "dft", "energy_above_hull_meV_per_atom": 67, "magnetic_order": "antiferromagnetic"}, "notes_on_the_results": {"notes": ["It isn't an altermagnet, since a translation takes one spin's atoms to the other's, which makes the two spins' bands the same at every k-point. None of the orders that were searched is one.", "The remaining notes are on the crystal's structure and ground state.", "The crystal's relaxation began in space group P1 with 10 atoms in the primitive cell, and ended within 0.03 Å of the higher symmetry of space group P-1.", "Against the structure on which the magnetic orders were first compared, the lowest one's relaxation strains the crystal by up to 1.7% and shifts atoms by up to 0.04 Å."]}}